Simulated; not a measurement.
{"formula": "Cr(SeO3)2", "space_group": "P2_1/c", "property": "dielectric response", "method": {"name": "r²SCAN+U (U = 1 eV on Cr) finite displacements for the vibrations and the Born charges, by forces and Berry phases, and HSE06 perturbation theory for the electronic permittivity, at 0 K, in its magnetic order", "program": "dft", "known_error": "In our tests of this method on magnetic insulators in which HSE06 gave a value, most of them with a U, the electronic permittivity was typically 5% from the measured one (12 crystals, whose mean errors reached 10%), and the static one typically 7% (15, many measured at room temperature, whose mean errors reached 21%)."}, "notes": ["Perturbation theory here doesn't take r²SCAN with spin, so the electronic permittivity is HSE06's, on the same structure.", "The indices and the reflectance, at normal incidence, hold well below the gap and above the vibrations, and the polarisability is by Clausius and Mossotti's relation. A single permittivity is a mean over directions, and the single index and the reflectance follow from the mean electronic permittivity. The principal indices are listed lowest first, and the birefringence is their spread.", "Tensors have x along a and y in the plane of a and b, and a Born tensor is that of the atom at its site's listed position, with a row for each direction of the field. An element's sites are numbered in the structure's order.", "The listed frequencies are harmonic, at Γ and transverse, with each degenerate set given once. Stability away from Γ wasn't calculated.", "The remaining notes are on the crystal's structure and ground state.", "r²SCAN+U can choose the wrong magnetic order, or give one to a crystal that really has none."], "caution": "Some of these results are doubtful; see the notes after them.", "structure": {"cell": {"a": 5.13, "b": 6.894, "c": 8.921, "beta": 124.87}, "sites": [["Cr", "2a", 0, 0, 0], ["Se", "4e", 0.3106, 0.1722, 0.8003], ["O", "4e", 0.1909, 0.0906, 0.2414], ["O", "4e", 0.2882, 0.7107, 0.5907], ["O", "4e", 0.2967, 0.1623, 0.9867]], "relaxed_in": "r²SCAN+U (U = 1 eV on Cr)", "starting_structure": "a guess, made by putting other elements into another crystal's structure, and relaxing or resizing it with learned potentials"}, "values": {"static_permittivity": 15.6, "electronic_permittivity": 4.31, "ionic_permittivity": 11.3, "refractive_index": 2.08, "principal_refractive_indices": [1.996, 2.037, 2.191], "birefringence": 0.195, "reflectance_below_the_gap": 0.122, "electronic_polarisability_Å3_per_formula_unit": 16.2, "static_permittivity_tensor": [[16.0, 0, 5.1], [0, 12.1, 0], [5.1, 0, 18.6]], "electronic_permittivity_tensor": [[4.69, 0, 0.24], [0, 3.98, 0], [0.24, 0, 4.26]], "born_charges_e": [{"site": "Cr", "mean": 5.68, "tensor": [[5.77, -1.39, 1.69], [-0.82, 4.91, 2.33], [-0.54, -0.86, 6.35]]}, {"site": "Se", "mean": 3.53, "tensor": [[4.13, 0.04, -0.35], [-0.74, 3.08, -1.85], [0.56, -2.07, 3.39]]}, {"site": "O1", "mean": -2.28, "tensor": [[-1.1, -0.29, -0.37], [-0.14, -2.91, -1.68], [-0.14, -2.31, -2.84]]}, {"site": "O2", "mean": -2.19, "tensor": [[-3.09, -0.95, -1.57], [-1.41, -1.56, -0.78], [-1.05, -0.61, -1.92]]}, {"site": "O3", "mean": -1.9, "tensor": [[-2.83, -0.73, 1.44], [-0.73, -1.06, 0.71], [0.9, 0.36, -1.81]]}], "infrared_active_frequencies_cm-1": [75, 125, 130, 165, 196, 220, 226, 234, 256, 270, 290, 313, 320, 358, 377, 479, 489, 501, 509, 586, 603, 627, 633, 650, 653, 811, 822], "permittivity_that_each_adds": [0.12, 2.08, 0.31, 0.2, 0.25, 0.26, 0.76, 0.21, 0.51, 0.02, 2.07, 0.08, 0.62, 0.55, 0.01, 0.78, 0.27, 0.69, 0.09, 0.1, 0.14, 0.6, 0.02, 0.23, 0.3, 0.01, 0.0], "other_optical_frequencies_cm-1": [73, 120, 129, 149, 156, 166, 210, 213, 259, 290, 321, 365, 434, 450, 455, 490, 542, 555, 606, 671, 701, 764, 814, 827], "highest_polar_longitudinal_frequency_cm-1": 833}, "ground_state": {"method": "r²SCAN+U", "program": "dft", "energy_above_hull_meV_per_atom": 0, "magnetic_order": "ferromagnetic"}, "notes_on_the_results": {"notes": ["Of the 11.3 that the ions add to the mean permittivity, 2.08 comes from the vibration at 125 cm⁻¹ (kinetic energy 64% Se and 30% O) and 2.07 from that at 290 cm⁻¹ (50% O and 42% Cr). The lowest vibration that adds 0.1 or more is at 75 cm⁻¹ (57% Se, 25% O and 19% Cr), and adds 0.12. The polar vibrations' mean frequency, weighted by what each adds and taken over inverse squares, is 206 cm⁻¹.", "The lowest optical vibration's kinetic energy is 61% Se and 39% O, and the highest one's 95% O.", "Where the gap without exact exchange is narrow or closed, as it is here, HSE06's electronic permittivity can be far off.", "The structure's symmetry forbids piezoelectricity.", "For comparison, the crystal was relaxed again and calculated wholly in PBEsol, with a U of 2.8 eV on Cr. Its volume there is 2.4% smaller. Its gap on the k-mesh is then 0.52 eV. That gives a mean electronic permittivity of 6.39 and a static one of 19.2, with the lowest vibration at 68 cm⁻¹. That relaxation, and any run in PBEsol with phonons or Berry phases, count in this record's times, but not in its values.", "The remaining notes are on the crystal's structure and ground state.", "In our tests on oxides of tetravalent or pentavalent Cr, so narrow a gap in r²SCAN with a U was typically a quarter of HSE06's. So it may be several times too narrow, though the only one that we could set against measurement was too wide."]}, "run_times": {"this_property": ["r²SCAN+U finite-difference Γ-point phonons with their ground state (18 atoms, 144 k-points, spin-polarised): 17 min on 16 vCPUs (Intel Xeon).", "r²SCAN+U single point with Berry-phase polarisation, 28 runs (18 atoms, 240 k-points, spin-polarised): 14 s to 2.1 min each on 16 vCPUs, summing to 39 min.", "HSE06 single point (18 atoms, 36 k-points, spin-polarised): 6.5 min on 16 vCPUs (Intel Xeon).", "HSE06 DFPT permittivity and Born charges with their ground state (18 atoms, 36 k-points, further k-points of its own for the field's response, spin-polarised): 9.2 min on 32 vCPUs (Intel Xeon).", "PBEsol+U single point, 4 runs (18 atoms, spin-polarised): from 11 s (24 k-points, light settings) to 24 s (40 k-points) on 4 vCPUs (Intel Xeon), summing to 68 s.", "PBEsol+U single point, 2 runs (18 atoms, spin-polarised): 8 s (144 k-points) and 23 s (192 k-points) on 16 vCPUs.", "PBEsol+U search for the lowest filling of the orbitals, 2 runs (18 atoms, 12 k-points, spin-polarised, light settings): 9 s to 2.0 min each on 4 vCPUs (Intel Xeon).", "PBEsol+U relaxation (18 atoms, 72 k-points, spin-polarised, 7 steps): 33 s on 16 vCPUs (Intel Xeon).", "PBEsol+U single point with band energies, 3 runs (18 atoms, 144 k-points, spin-polarised): from 8 s (bands at 11 k-points) to 40 s (bands at 61 k-points) on 16 vCPUs, summing to 62 s.", "PBEsol+U DFPT Γ-point phonons, permittivity and Born charges with their ground state (18 atoms, 144 k-points, further k-points of its own for the field's response, spin-polarised): 5.6 min on 16 vCPUs (Intel Xeon).", "Together these used 24 vCPU-hours."]}}